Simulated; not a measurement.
{"formula": "Ba2CrPaS6", "space_group": "P2_1/c", "property": "effective masses", "method": {"name": "r²SCAN without spin–orbit coupling or phonons, as the bare bands' conductivity masses, averaged over each edge's carriers at 300 K", "program": "The DFT code and BoltzTraP2 26.3.1"}, "notes": ["A carrier's mass is the harmonic mean over directions.", "The distance to the next band is the least at one k-point, among the states within 0.1 eV of the edge.", "Spin–orbit coupling splits a degenerate valence top, and can make the holes' density-of-states mass lighter.", "The moments are held in their order, which a real crystal may have lost at 300 K. Another order, even of nearly the same energy, can halve or double a heavy mass.", "In reality an actinide's 5f bands are much changed by spin–orbit coupling and by correlation, which are left out, so the figures for any edge that is made of them are only a rough guide.", "Coordinates of k are in the reciprocal axes of the conventional cell.", "The remaining notes are on the crystal's structure and ground state.", "Few compounds of Pa have been made, so a missing competing phase is likelier than usual.", "r²SCAN can choose the wrong magnetic order, or give one to a crystal that really has none."], "caution": "Some of these results are doubtful; see the notes after them.", "structure": {"cell": {"a": 7.053, "b": 7.015, "c": 12.171, "beta": 125.25}, "sites": [["Ba", "4e", 0.2435, 0.0269, 0.7485], ["Cr", "2a", 0, 0, 0], ["Pa", "2d", 0.5, 0, 0.5], ["S", "4e", 0.1871, 0.2332, 0.4732], ["S", "4e", 0.2389, 0.714, 0.4731], ["S", "4e", 0.292, 0.0017, 0.2401]], "relaxed_in": "r²SCAN", "starting_structure": "a calculated one from the Alexandria database"}, "values": {"electron_mass_mₑ": 9.3, "electron_masses_by_direction_mₑ": {"along b": 5.1, "at 9° from the normal to the bc plane": 15, "at 9° from c": 17}, "electron_density_of_states_mass_mₑ": 9.1, "effective_density_of_conduction_states_at_300_K_per_cm3": 6.9e+20, "conduction_bottom_at": "Γ", "distance_to_the_next_conduction_band_of_its_spin_eV": 0.0, "hole_mass_mₑ": 1.9, "hole_masses_by_direction_mₑ": {"at 7° from the normal to the ab plane": 1.7, "at 7° from a": 2.0, "along b": 2.2}, "hole_density_of_states_mass_mₑ": 4.8, "effective_density_of_valence_states_at_300_K_per_cm3": 2.7e+20, "valence_top_at": "zone-boundary point k = (0.5, 0.5, −0.5)", "distance_to_the_next_valence_band_of_its_spin_eV": 0.0}, "ground_state": {"method": "r²SCAN", "program": "dft", "energy_above_hull_meV_per_atom": 0, "magnetic_order": "antiferromagnetic"}, "notes_on_the_results": {"notes": ["Two bands of one spin meet at the valence top, to within 5 meV.", "The remaining notes are on the crystal's structure and ground state.", "Without a U, the gap in r²SCAN of a compound with moments on an open d shell can be several times too narrow."], "on_the_method": {"known_error": "We have no test on magnets or on bands as narrow as its electrons', whose masses depend strongly on the functional, and whose real carriers often hop as small polarons."}}, "run_times": {"this_property": ["r²SCAN single point with band energies, 5 runs (20 atoms, 90 k-points, spin-polarised): from 47 s (bands at 266 k-points) to 1.9 min (bands at 320 k-points) on 16 vCPUs, summing to 5.9 min.", "BoltzTraP2, band interpolation and Boltzmann transport (20 atoms, 28 bands, 582 irreducible k-points): 13 s on 4 vCPUs (AMD EPYC).", "Together these used 95 vCPU-minutes."]}}